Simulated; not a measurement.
{"formula": "Ag2CdSiS4", "space_group": "Pmn2_1", "property": "point defect", "of": {"defect": "N on S's site", "site": ["S", "2a", 0, 0.3945, 0.8677]}, "method": {"name": "r²SCAN supercell at one k-point, searched from several starting structures in PBEsol, corrected for its size, and set against HSE06's band edges", "program": "VASP 6.6.1, with our DFT code for the band edges and the permittivity, and pydefect 0.10.1 for the correction", "known_error": "Twenty-four acceptors' levels were 0.26 eV from measured ones on average, and mostly too deep; formation energies were 0.5 eV off for Schottky and Frenkel pairs, nearly all in halides, and a like calculation of neutral oxygen vacancies was 0.8 eV off."}, "notes": ["N₂ is taken as no richer than at 1000 K and 1 bar, and all else is at 0 K.", "The remaining notes are on the crystal's structure and ground state.", "r²SCAN puts Cu's and Ag's filled d levels too high, so such a compound's gap is typically 0.6 to 1.1 eV too narrow, and can close."], "caution": "Some of these results are doubtful; see the notes after them.", "structure": {"cell": {"a": 7.649, "b": 7.043, "c": 6.607}, "sites": [["Ag", "4b", 0.2397, 0.1732, 0], ["Cd", "2a", 0, 0.3631, 0.4813], ["Si", "2a", 0, 0.6766, 0.9833], ["S", "2a", 0, 0.3945, 0.8677], ["S", "2a", 0, 0.6814, 0.3056], ["S", "4b", 0.2263, 0.828, 0.8799]], "relaxed_in": "r²SCAN", "starting_structure": "a calculated one from the Materials Cloud three-dimensional crystals database, as copied in the data set Massive Atomic Diversity"}, "values": {"host_band_gap_eV": 2.2, "stable_charges": [0, -1], "transition_levels": [{"charges": "0/-1", "above_valence_band_eV": 0.72, "below_conduction_band_eV": 1.48}], "formation_energy_with_fermi_level_at_valence_band_top_eV": {"+1": 3.33, "0": 2.87, "-1": 3.59}, "formation_energy_with_fermi_level_in_mid_gap_eV": 2.49, "growth_for_these_energies": {"favours_the_defect": "most", "chemical_potentials_from_elements_at_0_K_eV": {"N": -1.03, "S": -0.44}, "in_equilibrium_with": ["N₂ gas at 1000 K and 1 bar", "solid Ag₈SiS₆ from the Materials Project", "solid CdS from the Materials Project", "solid Si₃N₄ from the Materials Project"]}, "unpaired_electrons": {"0": 1, "-1": 0}}, "ground_state": {"method": "r²SCAN", "program": "our DFT code", "energy_above_hull_meV_per_atom": 0, "magnetic_order": "none"}, "notes_on_the_results": {"notes": ["Charges from +1 to −1 were calculated, in a supercell of 48 atoms whose images lie 9.7 Å apart. There, at one mean-value k-point, away from Γ, VASP relaxed ten defect structures with PBEsol, and then, with r²SCAN, the best at each charge that the defect held. A relaxation stops, often at its first step in the second functional, once it is predicted to gain under 4 meV more in the first or 8 meV in the second, and that gain is counted. One that runs out of steps may have up to 50 meV left. The size correction (after Kumagai and Oba) uses a static permittivity of 8.1 to 9.3 by axis. Of three sites it is on the one that is lowest at a charge of −1, by 0.02 and 0.13 eV in PBEsol. Its other charges were started only there, and on another site its levels may differ.", "Aligned by the mean electrostatic potential, HSE06's valence-band top lies 0.50 eV below r²SCAN's, and its conduction-band bottom 0.19 eV above r²SCAN's, whose gap is 1.51 eV with the supercell's settings. Unless it is said below, a deep level stays put while those edges move, so its depth changes by that edge's shift.", "No positive state was found to be stable in the gap (though the crossing (+1/0) lies only 0.46 eV inside the valence band).", "At a charge of −1, it has 1 Si at 1.67 Å, 1 Cd at 2.17 Å and 2 Ag at 2.24 Å, where S had 1 Si at 2.13 Å, 2 Ag at 2.56 Å and 1 Cd at 2.56 Å. At a charge of 0, with one unpaired electron and 65% of the atoms' spin on one N and two Ag, it has 1 Si at 1.71 Å, 2 Ag at 2.20 Å and 1 Cd at 2.25 Å, where S had 1 Si at 2.13 Å, 2 Ag at 2.56 Å and 1 Cd at 2.56 Å.", "At a charge of +1 it or the atoms near it can rearrange, but the best such structure that was found misses being stable by 0.46 eV where it comes nearest: it has 1 Si at 1.73 Å, 1 S at 1.87 Å, 1 Cd at 2.29 Å and 1 Ag at 2.34 Å, where S had 1 Si at 2.13 Å, 2 Ag at 2.56 Å and 1 Cd at 2.56 Å, and lies 0.9 Å off the site, and one S atom has moved 0.9 Å towards the defect's site.", "The following capture's numbers are only for information, and aren't settled, since its level may in truth be shallow. At a charge of 0 the defect can capture an electron from the conduction-band bottom, which frees 1.48 eV. The atoms then move, by 6.0 amu^½ Å in mass-weighted distance, and give 0.31 eV to phonons, so the emission peaks at 1.17 eV. Of that relaxation, 0.10 eV is the correction for the cell's size, mostly for the ions' polarisation beyond it. The motion and its forces are only those within the cell. By the forces that set off that motion, the phonons' mean energy is 49 meV, and so the Huang–Rhys factor is 6.4. That makes the band 0.29 eV wide at half its height in the cold, and 0.34 eV at 300 K. The two states' parabolas cross 1.1 eV up, which is the classical barrier to capture without light. Any error in HSE06's gap passes into these energies.", "The depth of the level (0/−1) is nearly all the valence-band top's move to HSE06's and the size correction, so it may in truth be shallow. Only the nearest neighbours are listed, so longer bonds may be left out."]}, "run_times": {"this_property": ["Our DFT code, r²SCAN single point (16 atoms, 36 k-points): 16 s on 4 vCPUs (AMD EPYC).", "Our DFT code, HSE06 single point (16 atoms, 36 k-points): 73 s on 16 vCPUs (AMD EPYC).", "Our DFT code, r²SCAN single point with band energies (16 atoms, 54 k-points, bands at 4 k-points): 20 s on 4 vCPUs (AMD EPYC).", "Our DFT code, r²SCAN DFPT Γ-point phonons, permittivity and Born charges with their ground state (16 atoms, 48 k-points, further k-points of its own for the field's response): 98 s on 16 vCPUs (AMD EPYC).", "pydefect, finite-size charge corrections, 16 runs: 2 to 4 s each on 4 vCPUs, summing to 38 s.", "Its runs, timed or not, include those on the perfect crystal, and any on an element, but not those behind its hull of competing phases."]}}